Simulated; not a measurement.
{"formula": "RbDy2CuSe4", "space_group": "Cmcm", "property": "dielectric response", "method": {"name": "r²SCAN perturbation theory for the field, and r²SCAN+rVV10 finite displacements for the vibrations, at 0 K", "program": "our DFT code", "known_error": "In our tests against measurements, in r²SCAN, electronic permittivities over 5, in transition metals' compounds, were typically 16% too high (12 crystals), and static ones under 20 in those compounds were 13% off (10, mostly measured at room temperature), but no tested crystal had 4f in the core without being an oxide."}, "notes": ["In our tests on crystals that have gaps under 1.5 eV and no Pb or Bi, the electronic permittivity was up to 40% off.", "Our six compounds of Cu had electronic permittivities 15 to 38% too high.", "The indices and the reflectance, at normal incidence, hold well below the gap and above the vibrations, and the polarisability is by Clausius and Mossotti's relation. A single permittivity is a mean over directions, and the single index and the reflectance follow from the mean electronic permittivity. The principal indices are listed lowest first, and the birefringence is their spread.", "Tensors have x along a and y in the plane of a and b, and a Born tensor is that of the atom at its site's listed position, with a row for each direction of the field. An element's sites are numbered in the structure's order.", "The listed frequencies are harmonic, at Γ and transverse, with each degenerate set given once. Stability away from Γ wasn't calculated.", "The remaining notes are on the crystal's structure and ground state.", "Dy is calculated as trivalent, with its 4f electrons held in the core, so their moment and levels are left out. Its PAW file is pslibrary's, regenerated with an added f projector that was set by agreement with VASP.", "r²SCAN+rVV10 puts Cu's and Ag's filled d levels too high, so such a compound's gap is typically 0.6 to 1.1 eV too narrow, and can close."], "caution": "Some of these results are doubtful; see the notes after them.", "values": {"static_permittivity": 14.2, "electronic_permittivity": 6.55, "ionic_permittivity": 7.69, "refractive_index": 2.56, "principal_refractive_indices": [2.428, 2.605, 2.639], "birefringence": 0.211, "reflectance_below_the_gap": 0.192, "electronic_polarisability_Å3_per_formula_unit": 31.9, "static_permittivity_tensor": [[15.6, 0, 0], [0, 11.4, 0], [0, 0, 15.7]], "electronic_permittivity_tensor": [[6.78, 0, 0], [0, 5.89, 0], [0, 0, 6.96]], "born_charges_e": [{"site": "Rb", "mean": 1.22, "tensor": [[1.04, 0, 0], [0, 1.5, 0], [0, 0, 1.13]]}, {"site": "Dy", "mean": 4.02, "tensor": [[4.31, 0, 0], [0, 3.5, -0.03], [0, 0.37, 4.25]]}, {"site": "Cu", "mean": 0.47, "tensor": [[0.55, 0, 0], [0, 0.45, 0], [0, 0, 0.4]]}, {"site": "Se1", "mean": -2.83, "tensor": [[-3.68, 0, 0], [0, -3.13, 1.0], [0, 0.84, -1.67]]}, {"site": "Se2", "mean": -2.18, "tensor": [[-1.6, 0, 0], [0, -1.4, 0], [0, 0, -3.54]]}, {"site": "Se3", "mean": -2.36, "tensor": [[-2.46, 0, 0], [0, -2.21, 0.42], [0, 0.6, -2.41]]}], "infrared_active_frequencies_cm-1": [28, 62, 70, 74, 77, 83, 96, 102, 105, 119, 124, 144, 151, 157, 159, 165, 171, 178, 188, 203, 212], "permittivity_that_each_adds": [0.55, 0.17, 0.11, 0.02, 0.44, 0.01, 0.03, 0.01, 0.31, 0.63, 1.98, 0.71, 0.44, 0.95, 0.03, 1.12, 0.11, 0.0, 0.06, 0.0, 0.03], "other_optical_frequencies_cm-1": [39, 49, 62, 64, 65, 65, 77, 96, 98, 99, 108, 109, 123, 124, 141, 147, 149, 172, 174, 182, 189, 196, 197, 198], "highest_polar_longitudinal_frequency_cm-1": 217}, "structure": {"cell": {"a": 4.098, "b": 14.102, "c": 14.247}, "sites": [["Rb", "4c", 0, 0.1102, 0.25], ["Dy", "8f", 0, 0.3657, 0.0635], ["Cu", "4c", 0, 0.837, 0.25], ["Se", "4a", 0, 0, 0], ["Se", "4c", 0, 0.4302, 0.25], ["Se", "8f", 0, 0.2632, 0.6102]], "relaxed_in": "r²SCAN+rVV10", "starting_structure": "a measured one from the Crystallography Open Database"}, "ground_state": {"method": "r²SCAN+rVV10", "program": "our DFT code", "energy_above_hull_meV_per_atom": 0, "magnetic_order_without_4f_moments": "none"}, "notes_on_the_results": {"notes": ["The least direct gap is only 1.22 eV in r²SCAN+rVV10, whose gaps are usually too narrow, so the electronic permittivity and the figures that grow with it may be too large. In our tests r²SCAN's ε∞ was 7% above measurement in GaAs, but 29% in Cu₂O, whose band edge has d states.", "Of the 7.69 that the ions add to the mean permittivity, 1.98 comes from the vibration at 124 cm⁻¹ (kinetic energy 80% Se and 19% Dy), 1.12 from that at 165 cm⁻¹ (69% Se, 18% Dy and 14% Cu) and 0.95 from that at 157 cm⁻¹ (66% Se, 20% Dy and 14% Cu). The lowest vibration that adds 0.1 or more is at 28 cm⁻¹ (45% Dy, 40% Se and 13% Rb), and adds 0.55. The polar vibrations' mean frequency, weighted by what each adds and taken over inverse squares, is 81 cm⁻¹.", "The lowest optical vibration's kinetic energy is 45% Dy, 40% Se and 13% Rb, and the highest one's 73% Se and 18% Dy.", "The structure's symmetry forbids piezoelectricity."]}, "run_times": {"this_property": ["Our DFT code, r²SCAN+rVV10 finite-difference Γ-point phonons with their ground state (16 atoms, 80 k-points): 19 min on 16 vCPUs (Intel Xeon).", "Our DFT code, r²SCAN DFPT permittivity and Born charges with their ground state (16 atoms, 80 k-points, 384-point k-mesh for the field's response in a reduced basis): 12 min on 16 vCPUs (AMD EPYC).", "Together these used 8.1 vCPU-hours."]}}